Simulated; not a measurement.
{"formula": "CrMo2Se2S4", "space_group": "R3m", "property": "band gap and magnetic moments under pressure", "method": {"name": "r²SCAN+rVV10, from cells of slightly less and more volume with the shape and atoms relaxed, at 0 K", "program": "dft", "known_error": "In our tests of r²SCAN on nine mostly stiff crystals without moments, the gap's dE/d ln V was on average 1.0 eV from the measured one and its dE/dP 7 meV per GPa, though a soft crystal's error per GPa can be many times that, and those tests say nothing of a magnet's slopes."}, "notes": ["Its molecules, chains or layers are only weakly bound to one another, so the modulus, and any slope per GPa, is rough.", "The remaining notes are on the crystal's structure and ground state.", "r²SCAN+rVV10 can choose the wrong magnetic order, or give one to a crystal that really has none."], "caution": "Some of these results are doubtful; see the notes after them.", "values": {"gap_slope_with_pressure_meV_per_GPa": -42.2, "gap_slope_with_log_volume_eV": 1.58, "least_direct_gap_slope_with_log_volume_eV": -0.73, "log_moment_slope_with_log_volume": 0.66, "hydrostatic_bulk_modulus_GPa": 37.4}, "structure": {"cell": {"a": 3.203, "c": 56.737}, "sites": [["Cr", "3a", 0, 0, 0], ["Mo", "3a", 0, 0, 0.2213], ["Mo", "3a", 0, 0, 0.4454], ["Se", "3a", 0, 0, 0.3052], ["Se", "3a", 0, 0, 0.3615], ["S", "3a", 0, 0, 0.0849], ["S", "3a", 0, 0, 0.1394], ["S", "3a", 0, 0, 0.5274], ["S", "3a", 0, 0, 0.5819]], "relaxed_in": "r²SCAN+rVV10", "starting_structure": "a calculated one from the Alexandria database"}, "ground_state": {"method": "r²SCAN+rVV10", "program": "dft", "energy_above_hull_meV_per_atom": 62, "band_gap_eV": 0.27, "magnetic_order": "antiferromagnetic"}, "notes_on_the_results": {"notes": ["With 1% less and more volume (steps of 0.01 in ln V), and the shape and atoms relaxed, in the same magnetic order, the pressure changes by +0.40 and −0.34 GPa, which is a bulk modulus of 37.4 GPa. Each 1% of volume changes a by 0.12% and c by 0.76%.", "The r²SCAN+rVV10 gap changes by −16 meV when squeezed and by +15 meV when stretched, so dE/d ln V is 1.58 eV and dE/dP is −42.2 meV per GPa.", "The least direct gap changes by +8 meV when squeezed and by −7 meV when stretched, so its dE/d ln V is −0.73 eV and its dE/dP is 19.6 meV per GPa.", "The integral of the spin density's size, which is 0.30 μB per atom, changes by −0.69% when squeezed and by +0.62% when stretched, so d ln m/d ln V is 0.66.", "A slope of under 1 eV in the volume is within the method's error, so even its sign is unsure.", "The remaining notes are on the crystal's structure and ground state.", "The crystal's relaxation began in space group P3m1 with 9 atoms in the primitive cell, and didn't keep that symmetry.", "Calculated moments can open a gap as narrow as this crystal's in one that is really a metal, as r²SCAN's do in TaSe₂, though a real gap may also be wider."]}, "run_times": {"this_property": ["r²SCAN+rVV10 relaxation in a fixed cell, 9 runs (36 atoms, 60 k-points, spin-polarised): from 76 s (1 step) to 7.0 min (4 steps) on 16 vCPUs, summing to 27 min.", "r²SCAN+rVV10 single point with band energies, 3 runs (36 atoms, 60 k-points, bands at 67 k-points, spin-polarised): 2.6 to 2.8 min each on 16 vCPUs (AMD EPYC), summing to 8.1 min.", "Together these used 9.4 vCPU-hours."]}}